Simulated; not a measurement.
{"formula": "LaMnInTe3", "space_group": "Pnma", "property": "refractive index and optical absorption", "method": {"name": "r²SCAN+rVV10 by independent particles, moved to HSE06's gap, without excitons, local fields, phonons or spin–orbit coupling", "program": "dft", "known_error": "We have no test on magnets, and in our tests on 54 other crystals with direct gaps over 1.2 eV, it missed the refractive index measured below the gap by 3% on average."}, "notes": ["The onsets share the error of HSE06's gap. In our tests on eight chalcogenides of divalent manganese, HSE06 missed the measured gap by 0.3 eV on average, and was about 1 eV too narrow in the one oxide.", "The remaining notes are on the crystal's structure and ground state.", "Without a U, the gap in r²SCAN+rVV10 of a compound with moments on an open d shell can be several times too narrow.", "r²SCAN+rVV10 can choose the wrong magnetic order, or give one to a crystal that really has none."], "caution": "Some of these results are doubtful; see the notes after them.", "values": {"refractive_index_at_long_wavelengths": 3.25, "electronic_permittivity": 10.6, "refractive_index_at_589_nm": 4.19, "refractive_index_at_589_nm_by_polarisation": {"along a": 4.14, "along b": 4.38, "along c": 4.03}, "birefringence_at_long_wavelengths": 0.014, "birefringence_at_589_nm": 0.345, "abbe_number": null, "onset_of_direct_absorption_at_1_per_μm_eV": 1.75, "onset_above_band_gap_eV": 0.09, "onset_of_direct_absorption_at_10_per_μm_eV": 2.1, "direct_absorption_at_589_nm_per_μm": 10, "efficiency_of_an_ideal_solar_cell_0.5_μm_thick_by_direct_absorption_percent": 26.5}, "structure": {"cell": {"a": 12.809, "b": 4.604, "c": 13.02}, "sites": [["La", "4c", 0.0136, 0.25, 0.1821], ["Mn", "4c", 0.26, 0.25, 0.8051], ["In", "4c", 0.1749, 0.25, 0.4994], ["Te", "4c", 0.1074, 0.25, 0.9453], ["Te", "4c", 0.2745, 0.25, 0.1966], ["Te", "4c", 0.4632, 0.25, 0.8587]], "relaxed_in": "r²SCAN+rVV10", "starting_structure": "a calculated one from the Open Quantum Materials Database"}, "ground_state": {"method": "r²SCAN+rVV10", "program": "dft", "energy_above_hull_meV_per_atom": 79, "magnetic_order": "antiferromagnetic"}, "notes_on_the_results": {"notes": ["Every transition is moved up by 0.35 eV, which makes the least direct gap 1.70 eV, as in HSE06. The band gap in HSE06 is 1.66 eV, and without phonons nothing is absorbed between the two.", "The transition across r²SCAN+rVV10's least direct gap is forbidden or nearly so: its Kane energy 2|p|²/m is under 0.01 eV. The first transition at that point whose mean Kane energy is 1 eV or more lies 0.74 eV higher.", "The polarisations' onsets lie close together: their spread, from where one reaches 1 per μm to where all do, is 0.07 eV.", "Up to 9 eV, the mean ε₂, smoothed by 0.1 eV, has a peak of 15 at 3.5 eV.", "Light of 589 nm lies above the direct gap, so the index there is the real part of a complex one, which we haven't tested and which can change fast with the wavelength. The mean index rises by 0.0317 from 656 to 486 nm, for an Abbe number of 100.6, which doesn't count, since the crystal absorbs at or near those wavelengths.", "Sunlight (AM1.5G) offers 23.8 mA/cm² above the band gap of 1.66 eV, of which a film 500 nm thick on a mirror, with no reflection at its front, absorbs 21.2. With only the radiative loss of a perfect absorber with that gap, a film's efficiency would be 26.5%.", "In a magnet one shift for all transitions is crude, and those within an ion's own shell, which colour many such crystals, are missing. Its magnetic order, with its orbitals, has less symmetry than the given structure, and so adds to any difference between polarisations. Domains, or warmth, would average that part out. If p, d or f levels of Te form a band edge, spin–orbit coupling mixes them, which can brighten a weak or forbidden transition, though not one that parity forbids. r²SCAN+rVV10 misplaces the f levels of La, so the transitions from or to them are unreliable.", "The order of its spins splits polarisations that the given structure makes alike, so the spread of the onsets is unsure, and the birefringence may owe something to that order."]}, "run_times": {"this_property": ["HSE06 single point with band energies (48 atoms, 4 k-points, bands at 3 k-points, spin-polarised): 3.2 min on 32 vCPUs (Intel Xeon).", "PBEsol+U single point (48 atoms, 2 k-points, spin-polarised): 29 s on 4 vCPUs (Intel Xeon).", "HSE06 single point (48 atoms, 4 k-points, spin-polarised): 58 s on 32 vCPUs (Intel Xeon).", "r²SCAN+rVV10 single point with independent-particle optics (48 atoms, 24 k-points, 12-point k-mesh for the optics, 748 bands, k·p interpolation between the k-points, spin-polarised): 13 min on 16 vCPUs (Intel Xeon).", "r²SCAN+rVV10 single point with independent-particle optics (48 atoms, 24 k-points, 1 k-point for the optics, 213 empty bands, spin-polarised): 4.1 min on 16 vCPUs (Intel Xeon).", "Together these used 6.8 vCPU-hours."]}}